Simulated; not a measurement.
{"formula": "GdFe2", "space_group": "Fd-3m", "property": "electric field gradients and quadrupole couplings", "method": {"name": "r²SCAN", "program": "dft", "known_error": "In our tests on 74 crystals, none a known magnet or with a U, 83 quadrupole couplings lay typically 10% from the measured ones, but small ones can be far off, and in four salts with nearly degenerate d orbitals Fe's Mössbauer splittings were mostly 1.6 to 3 times too large."}, "notes": ["The gradients are for atoms at rest. Vzz is the tensor's principal value of largest size.", "Spin–orbit coupling is left out, which can move the gradients at and beside Gd. In our tests it moved some heavy elements' by next to nothing, and Bi's in Bi₂Se₃ by over half.", "The gradients are those of the magnetic state, whose order, uneven filling of the orbitals or slight distortion can give a site a gradient or an asymmetry that the structure's symmetry forbids. Where it makes a site's atoms differ, the largest is given.", "The remaining notes are on the crystal's structure and ground state.", "r²SCAN puts the magnetic metals Cr, Fe and Co too low in energy beside many of their compounds, so one that has been made can seem unstable, most of all where that element is among its competing phases.", "r²SCAN can give a metal moments that are too large, or that the real one lacks, and can choose the wrong order."], "values": {"sites": {"Gd": {"Vzz_1e21_V_per_m2": 0.0}, "Fe": {"Vzz_1e21_V_per_m2": -6.24, "asymmetry": 0.0, "Vzz_axis": "along ⟨111⟩"}}}, "structure": {"origin_choice": 2, "cell": {"a": 7.383}, "sites": [["Gd", "8a", 0.125, 0.125, 0.125], ["Fe", "16d", 0.5, 0.5, 0.5]], "relaxed_in": "r²SCAN", "starting_structure": "a calculated one from the Materials Project"}, "ground_state": {"method": "r²SCAN", "program": "dft", "energy_above_hull_meV_per_atom": 8, "magnetic_order": "ferrimagnetic"}, "notes_on_the_results": {"notes": ["Among the atoms of Fe, Vzz lies along 4 different directions.", "By Löwdin's projections, Fe's d orbitals hold 6.74 electrons, and dxy + dx²−y² − (dxz + dyz)/2 − dz² is −0.07, with z along the axis of Vzz. These counts move charge from anions to cations, so they compare only between sites with like neighbours, and to about 0.03 electron. A positive imbalance makes Vzz more positive, but uneven p orbitals, which aren't counted, often outweigh it."]}, "run_times": {"this_property": ["r²SCAN single point with electric field gradients (6 atoms, 16×16×16 k-mesh, spin-polarised): 63 s on 16 vCPUs (Intel Xeon).", "r²SCAN single point with electric field gradients (6 atoms, 12×12×12 k-mesh, spin-polarised): 40 s on 4 vCPUs (AMD EPYC).", "r²SCAN single point (6 atoms, 1,024 k-points, spin-polarised): 29 s on 4 vCPUs (AMD EPYC).", "Together these used 21 vCPU-minutes."]}}